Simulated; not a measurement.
{"formula": "CsRb2AlS3", "space_group": "C2/m", "property": "band gap", "method": {"name": "HSE06, without phonons or spin–orbit coupling, but for the values that name the coupling", "program": "dft", "known_error": "In our tests on 150 semiconductors to which it gave 1 to 4 eV, HSE06 missed the measured gap by 0.3 eV on average, and was up to about 1 eV too narrow in ionic ones."}, "values": {"band_gap_eV": 3.86, "gap_type": "direct", "valence_top_at": "Γ", "conduction_bottom_at": "Γ", "least_direct_gap_eV": 3.86, "band_gap_with_spin_orbit_eV": 3.86}, "structure": {"cell": {"a": 8.644, "b": 13.082, "c": 8.068, "beta": 105.12}, "sites": [["Cs", "4g", 0, 0.2225, 0], ["Rb", "4h", 0, 0.3214, 0.5], ["Rb", "4i", 0.1123, 0, 0.356], ["Al", "4i", 0.3458, 0, 0.844], ["S", "4i", 0.3817, 0, 0.1396], ["S", "8j", 0.2218, 0.1386, 0.7135]], "relaxed_in": "r²SCAN+rVV10", "starting_structure": "a calculated one, made by putting other elements into a structure from the Materials Project or the Crystallography Open Database and relaxing it with the learned potential PET-OMat"}, "ground_state": {"method": "r²SCAN+rVV10", "program": "dft", "energy_above_hull_meV_per_atom": 0, "band_gap_eV": 3.26, "magnetic_order": "none"}, "notes_on_the_results": {"notes": ["Spin–orbit coupling doesn't change the gap in r²SCAN on this structure, and so is taken not to change HSE06's."]}, "run_times": {"this_property": ["HSE06 single point with band energies (14 atoms, 18 k-points, bands at 6 k-points): 15 s on 16 vCPUs (Intel Xeon).", "r²SCAN single point, 2 runs (14 atoms): 13 s (3×3×3 k-mesh) and 29 s (84 k-points) on 4 vCPUs (Intel Xeon).", "r²SCAN single point with band energies (14 atoms, 3×3×3 k-mesh, bands at 44 k-points): 5 s on 16 vCPUs (AMD EPYC).", "r²SCAN single point with band energies (14 atoms, 3×3×3 k-mesh, bands at 5 k-points): 16 s on 4 vCPUs (Intel Xeon).", "r²SCAN+SOC single point with band energies (14 atoms, 3×3×3 k-mesh, with a search for the band edges over many further k-points): 15 s on 16 vCPUs (Intel Xeon).", "Together these used 13 vCPU-minutes.", "Of these, the runs added for a study of the band edges with spin–orbit coupling (methods run: r²SCAN, r²SCAN+SOC) used 9.2 vCPU-minutes.", "A calculation may also rest on runs that weren't added for it."]}}